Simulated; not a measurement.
{"series": "Capture at the levels of Ca_In in bixbyite In₂O₃", "what_changes": "the charge", "about": "These values are gathered from the members' own records, and the series may have further members that aren't given here. A pair of members is compared in the methods that have both. The methods disagree on it if two put it in opposite orders, each by more than any stated margin, and it's otherwise too close to tell if one is within that margin. Signs are counted likewise. A percentage is null where the mean size is within the margin. Agreement between methods doesn't show that they're right.", "quantities": [{"quantity": "the level above the valence band, in eV", "methods_and_checks": ["DFT, in supercells of 120 to 224 sites, with the screened hybrid HSE06, r²SCAN with 1/ε∞ of exact exchange (DD-r²SCAN), the middle-range hybrid HISS and plain r²SCAN. Each has its own band edges and its own curves, along the line between the two charges' minima. A small v is a vacancy. HSE06's levels passed their lab check, missing 55 measured ones, mostly in Si, Ge and GaN, by 0.13 eV on average (10% of the gap), while HISS's and r²SCAN's failed it. HSE06's differences within a host missed by 0.14 eV, nearly their own mean size, its only three in oxides were about 0.4 eV too shallow, and no gate oxide or silicon nitride was checked."], "members": [{"member": "(+1/0)", "note": "It lies on site 1 of In's 2 kinds (6 O at a mean 2.18 Å in the crystal). Its own record has further notes. The search for starts, in HSE06 or r²SCAN, met a state well under its own lowest Ca_In(+1), at this charge or another, in which the host had rearranged further or another defect had formed. That state wasn't taken as a start. The search for starts, in HSE06 or r²SCAN, met a state well under its own lowest Ca_In(0), at this charge or another, in which the host had rearranged further or another defect had formed. That state wasn't taken as a start.", "HSE06": 0.35, "DD-r²SCAN": 0.86, "HISS": 0.8}, {"member": "(0/-1)", "note": "It lies on site 1 of In's 2 kinds (6 O at a mean 2.18 Å in the crystal). Its own record has further notes. The search for starts, in HSE06 or r²SCAN, met a state well under its own lowest Ca_In(0), at this charge or another, in which the host had rearranged further or another defect had formed. That state wasn't taken as a start.", "HSE06": 0.62, "DD-r²SCAN": 1.15, "HISS": 1.1}], "agreement": {"margin": 0.03, "all methods": {"on_each_member's_sign": {"agree": 2, "disagree": 0}, "on_each_pair's_order": {"disagree": 0}}, "DD-r²SCAN against HSE06": {"on_each_member's_sign": {"agree": 2, "disagree": 0}, "on_each_pair's_order": {"disagree": 0}, "mean_difference": 0.52, "mean_absolute_difference_as_percent_of_the_mean_size": 107.2, "mean_absolute_difference_in_changes_between_members_as_percent_of_their_mean_size": 7.4}, "HISS against HSE06": {"on_each_member's_sign": {"agree": 2, "disagree": 0}, "on_each_pair's_order": {"disagree": 0}, "mean_difference": 0.465, "mean_absolute_difference_as_percent_of_the_mean_size": 95.9, "mean_absolute_difference_in_changes_between_members_as_percent_of_their_mean_size": 11.1}}}, {"quantity": "the mean of the two charges' relaxation energies, in eV", "methods_and_checks": ["DFT, in supercells of 120 to 224 sites, with the screened hybrid HSE06, r²SCAN with 1/ε∞ of exact exchange (DD-r²SCAN), the middle-range hybrid HISS and plain r²SCAN. Each has its own band edges and its own curves, along the line between the two charges' minima. A small v is a vacancy. These missed their lab check: 20 in HSE06, mostly in GaN, were too large by 0.17 eV on average (53% of their mean), as an offset and not a factor, though changes within a host were good to 28%."], "members": [{"member": "(+1/0)", "note": "It lies on site 1 of In's 2 kinds (6 O at a mean 2.18 Å in the crystal). Its own record has further notes. HSE06's, DD-r²SCAN's and HISS's rest on an extended curve.", "HSE06": 1.04, "DD-r²SCAN": 1.16, "HISS": 1.31}, {"member": "(0/-1)", "note": "It lies on site 1 of In's 2 kinds (6 O at a mean 2.18 Å in the crystal). Its own record has further notes. HSE06's, DD-r²SCAN's and HISS's rest on an extended curve.", "HSE06": 1.04, "DD-r²SCAN": 1.17, "HISS": 1.32}], "agreement": {"margin": 0.03, "all methods": {"on_each_member's_sign": {"agree": 2, "disagree": 0}, "on_each_pair's_order": {"agree": 0, "disagree": 0}}, "DD-r²SCAN against HSE06": {"on_each_member's_sign": {"agree": 2, "disagree": 0}, "on_each_pair's_order": {"agree": 0, "disagree": 0}, "mean_difference": 0.125, "mean_absolute_difference_as_percent_of_the_mean_size": 12.0, "mean_absolute_difference_in_changes_between_members_as_percent_of_their_mean_size": null}, "HISS against HSE06": {"on_each_member's_sign": {"agree": 2, "disagree": 0}, "on_each_pair's_order": {"agree": 0, "disagree": 0}, "mean_difference": 0.275, "mean_absolute_difference_as_percent_of_the_mean_size": 26.4, "mean_absolute_difference_in_changes_between_members_as_percent_of_their_mean_size": null}}}, {"quantity": "the classical barrier to capturing an electron, in eV, where the level is in the gap and the curves give one under 2.5", "methods_and_checks": ["DFT, in supercells of 120 to 224 sites, with the screened hybrid HSE06, r²SCAN with 1/ε∞ of exact exchange (DD-r²SCAN), the middle-range hybrid HISS and plain r²SCAN. Each has its own band edges and its own curves, along the line between the two charges' minima. A small v is a vacancy. These missed their lab check: half of 16 in HSE06 were 0.12 to 2.3 eV where the measured activation energy is under 0.09, so a high one doesn't show that the real capture is slow."], "members": [{"member": "(+1/0)", "note": "It lies on site 1 of In's 2 kinds (6 O at a mean 2.18 Å in the crystal). Its own record has further notes. HSE06's, DD-r²SCAN's and HISS's rest on an extended curve."}, {"member": "(0/-1)", "note": "It lies on site 1 of In's 2 kinds (6 O at a mean 2.18 Å in the crystal). Its own record has further notes."}]}, {"quantity": "the classical barrier to capturing a hole, in eV, where the level is in the gap and the curves give one under 2.5", "methods_and_checks": ["DFT, in supercells of 120 to 224 sites, with the screened hybrid HSE06, r²SCAN with 1/ε∞ of exact exchange (DD-r²SCAN), the middle-range hybrid HISS and plain r²SCAN. Each has its own band edges and its own curves, along the line between the two charges' minima. A small v is a vacancy. These missed their lab check: half of 16 in HSE06 were 0.12 to 2.3 eV where the measured activation energy is under 0.09, so a high one doesn't show that the real capture is slow."], "members": [{"member": "(+1/0)", "note": "It lies on site 1 of In's 2 kinds (6 O at a mean 2.18 Å in the crystal). Its own record has further notes. HSE06's, DD-r²SCAN's and HISS's rest on an extended curve.", "HSE06": 0.09, "DD-r²SCAN": 0.0, "HISS": 0.04}, {"member": "(0/-1)", "note": "It lies on site 1 of In's 2 kinds (6 O at a mean 2.18 Å in the crystal). Its own record has further notes. HSE06's, DD-r²SCAN's and HISS's rest on an extended curve.", "HSE06": 0.02, "DD-r²SCAN": 0.01, "HISS": 0.0}], "agreement": {"margin": 0.03, "all methods": {"on_each_member's_sign": {"agree": 0, "disagree": 0, "too_close_to_tell": 2}, "on_each_pair's_order": {"agree": 0, "disagree": 0}}, "DD-r²SCAN against HSE06": {"on_each_member's_sign": {"agree": 0, "disagree": 0, "too_close_to_tell": 2}, "on_each_pair's_order": {"agree": 0, "disagree": 0}, "mean_difference": -0.05, "mean_absolute_difference_as_percent_of_the_mean_size": 90.9, "mean_absolute_difference_in_changes_between_members_as_percent_of_their_mean_size": 114.3}, "HISS against HSE06": {"on_each_member's_sign": {"disagree": 0}, "on_each_pair's_order": {"disagree": 0}, "mean_difference": -0.035, "mean_absolute_difference_as_percent_of_the_mean_size": 63.6, "mean_absolute_difference_in_changes_between_members_as_percent_of_their_mean_size": 42.9}}}]}